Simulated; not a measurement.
{"formula": "Hf3Mn2In3", "space_group": "P-62m", "property": "Bader charges", "method": {"name": "r²SCAN, with Bader's analysis of the density", "program": "our DFT code", "known_error": "In our tests on over 100 crystals, our DFT code's and VASP's mean charges of an element differed by 0.01 e in the median, and by about 0.3 e at most, in perchlorates, where our DFT code's match a calculation with all the electrons."}, "notes": ["A Bader charge is not an oxidation state: in a salt it's usually smaller, and in an alloy it also counts how the atoms share the space.", "Our own script averages the atoms' charges, and gives any maximum of the density on a bond between two like atoms of a non-metal or metalloid to those atoms.", "Electrons between the atoms, as in an electride, count as an atom's unless the density has a maximum there.", "The values leave out spin–orbit coupling.", "The remaining notes are on the crystal's structure and ground state.", "r²SCAN can give a metal moments that are too large, or that the real one lacks, and can choose the wrong order."], "values": {"mean_charges_e": {"Hf": 1.12, "Mn": -0.82, "In": -0.58}, "mean_basin_volumes_Å3": {"Hf": 16.6, "Mn": 18.1, "In": 24.0}}, "structure": {"cell": {"a": 7.41, "c": 3.323}, "sites": [["Hf", "3f", 0.4158, 0, 0], ["Mn", "2d", "1/3", "2/3", 0.5], ["In", "3g", 0.7622, 0, 0.5]], "relaxed_in": "r²SCAN", "starting_structure": "a calculated one from the Alexandria database"}, "ground_state": {"method": "r²SCAN", "program": "our DFT code", "energy_above_hull_meV_per_atom": 49, "magnetic_order": "ferromagnetic"}, "run_times": {"this_property": ["Our DFT code, r²SCAN single point with Bader charges (8 atoms, 735 k-points, spin-polarised): 1.9 min on 4 vCPUs (AMD EPYC)."]}}